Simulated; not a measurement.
{"formula": "Co3Ni2Rh2", "space_group": "C2/m", "property": "magnetic ground state among collinear orders", "method": {"name": "r²SCAN", "program": "dft", "known_error": "On metals of V to Ni other than oxides and halides in our tests, it told rightly whether a magnet has a net moment or is an antiferromagnet in 82 of 96, made strong magnets' net moments 14% too large on average, and gave moments to 13 of 22 that have no magnetic order. Its competing phases and elements may have used any of our builds. Put on one zero, their energies agreed within 0.13 meV per atom in nine of ten, but about one magnetic run in fifty ended in another state."}, "notes": ["The moments are spins alone, and a site's is that within a sphere whose radius is about 0.4 of its atom's shortest bond.", "A label such as Co1 counts that element's sites, in the structure's order.", "Moments that are too large can reverse the polarisation's sign, as they do in iron.", "r²SCAN puts the magnetic metals Cr, Fe and Co too low in energy beside many of their compounds, so one that has been made can seem unstable, most of all where that element is among its competing phases.", "In our tests r²SCAN made most magnetic metals' net moments too large, a few by over half. A weak moment can be several times too large, and even a large one may not be real."], "caution": "Some of these results are doubtful; see the notes after them.", "values": {"magnetic_order": "ferromagnetic", "kind_of_order_is_decided_in_this_method": true, "net_moment_μB_per_formula_unit": 9.36, "magnetisation_T": 1.32, "site_moments_μB": {"Co1": 2.11, "Co2": 2.13, "Ni": 0.87, "Rh": 0.91}, "spin_polarisation_at_fermi_level_percent": -72, "list_of_orders": [{"order": "parallel spins", "energy_meV_per_magnetic_atom": 0}, {"order": "spins opposed in all of the Ni–Ni pairs at 2.51 Å, none of the Ni–Rh pairs at 2.53 Å, none of the Co2–Rh pairs at 2.53 Å, none of the Co1–Rh pairs at 2.54 Å and none of the Co1–Co2 pairs at 2.55 Å (0.4 μB on Ni and 0.7 μB on Rh)", "energy_meV_per_magnetic_atom": 78}, {"order": "spins opposed in all of the Ni–Ni pairs at 2.51 Å, none of the Ni–Rh pairs at 2.53 Å, none of the Co2–Rh pairs at 2.53 Å, none of the Co1–Rh pairs at 2.54 Å and none of the Co1–Co2 pairs at 2.55 Å (0.3 μB on Ni and 0.7 μB on Rh)", "energy_meV_per_magnetic_atom": 78}]}, "structure": {"cell": {"a": 8.045, "b": 3.594, "c": 5.776, "beta": 98.34}, "sites": [["Co", "2a", 0, 0, 0], ["Co", "4i", 0.2859, 0, 0.855], ["Ni", "4i", 0.1465, 0, 0.4286], ["Rh", "4i", 0.427, 0, 0.2785]], "relaxed_in": "r²SCAN", "starting_structure": "a calculated one from the Alexandria database"}, "ground_state": {"method": "r²SCAN", "program": "dft", "energy_above_hull_meV_per_atom": 29}, "notes_on_the_results": {"notes": ["By their coarse meshes of k-points, the list's energies can be several meV off.", "The polarisation is averaged over about 0.1 eV, and is negative since it favours the minority spin.", "This is the lowest state found from 36 collinear starts. The list's distances and energies, per Co or Ni atom, are from rougher runs with fewer k-points, on the structure relaxed from parallel spins. With the two compared states relaxed and with the full k-points, the best other state lies 75 meV per Co or Ni atom higher. The list leaves out further states, from +132 up.", "The ground state leaves out spin–orbit coupling, which is strong on Rh, and can change or remove the moments, and with them the order and any gap."]}}